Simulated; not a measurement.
{"formula": "Ga2GeSe", "space_group": "I-42d", "property": "point defect", "of": {"defect": "Se on Ge's site"}, "method": {"name": "r²SCAN supercell at one k-point, searched from several starting structures in PBEsol, corrected for its size, and set against HSE06's band edges", "program": "VASP 6.6.1, with our DFT code for the band edges and the permittivity, and pydefect 0.10.1 for the correction", "known_error": "This sort of defect wasn't checked systematically, but donors' levels deeper than 0.1 eV were 0.4 eV from measured ones on average, and anion vacancies' 0.6 eV; formation energies were 0.5 eV off for Schottky and Frenkel pairs, nearly all in halides, and a like calculation of neutral oxygen vacancies was 0.8 eV off."}, "notes": ["Charges from +2 to 0 were calculated, in a supercell of 48 atoms whose images lie 10.7 Å apart. There, at one mean-value k-point, away from Γ, VASP relaxed eight defect structures with PBEsol, and then, with r²SCAN, the best at each charge that the defect held. A relaxation stops, often at its first step in the second functional, once it is predicted to gain under 4 meV more in the first or 8 meV in the second, and that gain is counted. One that runs out of steps may have up to 50 meV left. The size correction (after Kumagai and Oba) uses a static permittivity of 15.5 to 16.4 by axis.", "Only the nearest neighbours are listed, so longer bonds may be left out."], "caution": "Some of these results are doubtful; see the notes after them.", "structure": {"cell": {"a": 5.728, "c": 11.579}, "sites": [["Ga", "8d", 0.2283, 0.25, 0.125], ["Ge", "4a", 0, 0, 0], ["Se", "4b", 0, 0, 0.5]], "relaxed_in": "r²SCAN", "starting_structure": "a calculated one from the Alexandria database"}, "values": {"host_band_gap_eV": 1.2, "stable_charges": [2, 1, 0], "further_charges_may_be_stable": true, "transition_levels": [{"charges": "+2/+1", "above_valence_band_eV": 1.18, "below_conduction_band_eV": 0.02, "kind": "shallow donor"}, {"charges": "+1/0", "above_valence_band_eV": 1.19, "below_conduction_band_eV": 0.0, "kind": "shallow donor"}], "formation_energy_with_fermi_level_at_valence_band_top_eV": {"+2": -0.33, "+1": 0.85, "0": 2.05}, "formation_energy_with_fermi_level_in_mid_gap_eV": 0.87, "growth_for_these_energies": {"favours_the_defect": "most", "chemical_potentials_from_elements_at_0_K_eV": {"Se": -1.36, "Ge": 0.0}, "in_equilibrium_with": ["solid GaSe from the Materials Project"]}, "opposite_growth": {"chemical_potentials_from_elements_at_0_K_eV": {"Se": -1.41, "Ge": 0.0}, "in_equilibrium_with": ["elemental Ga", "elemental Ge"], "adds_to_formation_energy_eV": 0.05}}, "ground_state": {"method": "r²SCAN", "program": "our DFT code", "energy_above_hull_meV_per_atom": 0, "magnetic_order": "none"}, "notes_on_the_results": {"notes": ["Aligned by the mean electrostatic potential, HSE06's valence-band top lies 0.15 eV below r²SCAN's, and its conduction-band bottom 0.22 eV above r²SCAN's, whose gap is 0.83 eV with the supercell's settings. Unless it is said below, a deep level stays put while those edges move, so its depth changes by that edge's shift.", "The level (+2/+1) is shallow: no deeper state of its electron was found by a search that began in PBEsol, and a hydrogen-like model with a calculated band mass of 0.076 free-electron masses binds it by roughly 0.016 eV. The level (+1/0) is shallow: no deeper state of its electron was found by a search that began in PBEsol, and a hydrogen-like model with a calculated band mass of 0.076 free-electron masses binds it by under 0.01 eV.", "At a charge of +2, it has 4 Ga at 2.58 Å, where Ge had 4 Ga at 2.42 Å.", "At a charge of 0 it or the atoms near it can rearrange, but the best such structure that was found misses being stable by 0.12 eV where it comes nearest: it has 4 Ga at 2.47 to 2.71 Å, where Ge had 4 Ga at 2.42 Å, and lies 0.4 Å off the site.", "No run was made at a negative charge, since the search stops where PBEsol shows no level of the defect's own for more electrons, so such a state isn't ruled out.", "With the Fermi level less than 0.16 eV above the valence-band top its energy is below zero, so it would form until it had pushed the Fermi level back.", "The remaining notes are on the crystal's structure and ground state.", "At its size, the gap in r²SCAN is typically 20 to 40% too narrow, by our tests, and can be under half the real one."]}, "run_times": {"this_property": ["Our DFT code, r²SCAN single point (8 atoms, 75 k-points): 15 s on 4 vCPUs (Intel Xeon).", "Our DFT code, HSE06 single point with band energies (8 atoms, 75 k-points, bands at 1 k-point): 26 s on 16 vCPUs (AMD EPYC).", "Our DFT code, r²SCAN single point with band energies (8 atoms, 5×5×5 k-mesh, bands at 4 k-points): 10 s on 4 vCPUs (AMD EPYC).", "Our DFT code, r²SCAN DFPT Γ-point phonons, permittivity and Born charges with their ground state (8 atoms, 147 k-points, further k-points of its own for the field's response): 79 s on 16 vCPUs (AMD EPYC).", "pydefect, finite-size charge corrections, 5 runs: 2 to 3 s each on 4 vCPUs, summing to 13 s.", "Its runs, timed or not, include those on the perfect crystal, and any on an element, but not those behind its hull of competing phases."]}}